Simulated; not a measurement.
{"formula": "LaPt2", "space_group": "Fd-3m", "property": "relaxed structure and ground state", "method": {"name": "optB86b-vdW", "program": "VASP 6.6.1", "in_general": "The crystal is relaxed with density functional theory in VASP, a plane-wave PAW code, using optB86b-vdW, a nonlocal van der Waals functional, with spin. DFT starts from a learned potential's guess (PET-MAD or PET-OMat) where that lies near the starting structure, and from the starting structure too where the guess goes far. A few collinear magnetic orders are tried wherever a moment survives, and the relaxation keeps the starting symmetry unless such an order lowers it. All this is at 0 K, for perfectly ordered crystals, without zero-point energy, spin–orbit coupling or a Hubbard U. VASP gives the energies, forces and stresses, and our own optimiser moves the atoms and the cell, with the stress corrected for the finite cutoff."}, "structure": {"origin_choice": 2, "cell": {"a": 7.803}, "sites": [["La", "8a", 0.125, 0.125, 0.125], ["Pt", "16d", 0.5, 0.5, 0.5]], "relaxed_in": "optB86b-vdW", "starting_structure": "a measured one from the Crystallography Open Database", "before_relaxation": {"space_group": "Fd-3m", "origin_choice": 2, "cell": {"a": 7.781}, "sites": [["La", "8a", 0.125, 0.125, 0.125], ["Pt", "16d", 0.5, 0.5, 0.5]]}}, "values": {"volume_Å3_per_atom": 19.8, "density_g_per_cm3": 14.79, "formation_energy_eV_per_atom": -1.099, "band_gap_eV": 0.0, "magnetic_order": "none"}, "measured": ["Measured at an unlisted temperature: a = 7.781 Å (Erdmann and Keller, Journal of Solid State Chemistry 7, 40, 1973; COD 1523578). The relaxed volume is 0.8% larger."], "notes_on_the_results": {"notes": ["Relaxed LaPt₂: space group Fd-3m, 6 atoms in the primitive cell, 19.80 Å³ per atom, 14.79 g/cm³", "Neighbours: La has 12 Pt at 3.24 Å and 4 La at 3.38 Å. Pt has 6 Pt at 2.76 Å and 6 La at 3.24 Å [icosahedron].", "Formation energy: −1.099 eV per atom, from double hcp La (space group P6_3/mmc) and fcc Pt (space group Fm-3m).", "Magnetism: no moments. No lower state came from starting with parallel spins.", "Band gap (optB86b-vdW): none, so it is a metal. The density of states at the Fermi level, averaged over about 0.1 eV, is 0.32 per eV per atom."]}, "run_times": {"this_calculation": ["VASP, optB86b-vdW single point, 4 runs (6 atoms): from 40 s (6×6×6 k-mesh, light settings) to 87 s (4×4×4 k-mesh, spin-polarised, light settings) on 16 vCPUs (AMD EPYC), summing to 4.0 min.", "The learned potential PET-OMat, finite-difference Hessian to precondition DFT's relaxation (6 atoms): 8 s on 4 vCPUs (AMD EPYC).", "VASP, optB86b-vdW relaxation (6 atoms, 6×6×6 k-mesh, 3 steps): 2.2 min on 16 vCPUs (AMD EPYC).", "VASP, optB86b-vdW single point with band energies (6 atoms, 7×7×7 k-mesh, bands at 45 k-points): 84 s on 16 vCPUs (AMD EPYC).", "Together these used 2.0 vCPU-hours."]}}